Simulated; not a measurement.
{"material": "amorphous Al₇₃Mg₂₇ oxide", "nominal_atomic_percent": {"Al": 30.87, "Mg": 11.42, "O": 57.72}, "how_its_cells_were_made": "The learned potential PET-MAD-S 1.6 cooled 6 melts of about 97 atoms (starting temperature 3000 to 3600 K) at 65 to 80 K/ps, with its pressure corrected to DFT's, to 45% of their starting temperature, and then to 300 K in a few ps. VASP, in r²SCAN+rVV10 without spin, then relaxed each glass's atoms and volume at 0 K. Springs kept the hot anions from pairing. So fast a quench leaves more disorder than a real glass has, and the composition may really crystallise or unmix.", "cell": "Number 1 of 6. One cell's values scatter about the glass's.", "atoms_in_the_cell": {"Al": 30, "Mg": 11, "O": 56}, "structure": {"method": "A learned potential's quench, last relaxed in r²SCAN+rVV10 by our DFT code.", "cubic_cell_side_angstrom": 10.369, "positions_angstrom": {"Al": [[1.42, 6.78, 1.25], [5.41, 3.89, 10.12], [1.38, 1.39, 9.52], [9.89, 0.49, 2.09], [9.15, 6.04, 0.66], [8.24, 8.89, 0.4], [4.94, 2.23, 3.29], [9.19, 9.27, 4.76], [5.0, 8.7, 7.65], [3.54, 0.2, 5.63], [8.15, 2.84, 0.47], [6.73, 4.73, 2.17], [0.97, 6.98, 4.51], [2.64, 3.2, 4.09], [1.69, 9.29, 3.53], [6.66, 0.58, 6.64], [8.1, 4.47, 8.39], [8.23, 8.56, 7.43], [5.29, 5.25, 4.3], [10.22, 4.51, 3.28], [5.74, 9.97, 2.08], [2.44, 3.63, 1.27], [9.01, 1.48, 8.2], [5.29, 5.53, 7.47], [0.32, 9.09, 9.66], [8.64, 2.98, 5.68], [3.51, 9.28, 0.01], [7.31, 7.52, 3.0], [1.19, 2.21, 6.7], [2.55, 4.98, 6.2]], "Mg": [[7.87, 1.72, 3.46], [2.57, 4.28, 8.88], [8.27, 6.07, 5.43], [2.6, 7.43, 7.35], [0.61, 9.73, 6.81], [4.53, 2.84, 6.24], [4.09, 6.32, 1.44], [4.29, 7.99, 4.35], [10.35, 6.61, 8.29], [2.62, 0.99, 1.62], [6.04, 0.66, 9.73]], "O": [[2.41, 5.33, 0.87], [4.23, 10.32, 1.26], [3.29, 9.65, 4.06], [3.92, 4.37, 7.35], [9.02, 9.82, 6.43], [4.94, 0.94, 6.65], [7.34, 0.95, 8.22], [8.04, 7.38, 1.33], [6.58, 9.1, 6.96], [1.98, 10.16, 10.1], [8.15, 4.45, 1.22], [5.93, 3.68, 3.39], [1.67, 5.6, 7.73], [10.33, 5.64, 1.88], [4.58, 7.02, 8.02], [9.05, 3.34, 4.02], [8.78, 2.95, 9.18], [0.58, 8.77, 4.91], [3.78, 1.84, 4.65], [3.01, 7.77, 0.67], [1.05, 8.4, 8.12], [7.34, 1.77, 5.5], [1.42, 3.75, 2.96], [3.8, 8.9, 6.39], [1.69, 3.48, 5.64], [1.17, 0.31, 2.67], [6.42, 2.5, 0.2], [9.8, 2.1, 6.71], [9.0, 0.1, 3.55], [5.56, 5.16, 0.96], [8.72, 8.74, 9.1], [1.77, 2.55, 8.29], [6.09, 1.01, 3.01], [6.29, 4.59, 8.65], [8.9, 7.06, 6.97], [8.87, 1.82, 1.63], [1.46, 2.29, 0.63], [1.5, 7.62, 2.9], [7.02, 5.86, 3.46], [3.82, 4.33, 4.86], [8.99, 5.61, 9.34], [5.96, 5.74, 5.87], [9.78, 9.67, 0.82], [3.74, 3.44, 10.16], [8.32, 7.87, 4.35], [10.36, 0.51, 8.79], [6.86, 9.87, 0.72], [8.28, 4.35, 6.66], [5.91, 8.56, 3.07], [2.39, 6.63, 5.48], [10.18, 5.72, 4.58], [0.27, 7.34, 0.01], [4.38, 6.37, 3.33], [1.91, 0.68, 6.23], [4.7, 9.6, 9.12], [3.51, 2.67, 2.39]]}}, "density": {"method": "The volume that VASP's r²SCAN+rVV10 gave after the learned potential's quench.", "known_error": "It was 4% from the measured density (root mean square) in 45 oxide glasses and dense films.", "g_per_cm3": 2.94}, "thermal_conductivity": {"method": "Calculated by the harmonic theory of Allen and Feldman, in r²SCAN+rVV10 without spin, by our plane-wave PAW DFT code. That relaxed the cell's atoms again at its volume, to 0.003 eV/Å, and found its force constants by perturbation theory, at 500 eV and Γ. They were interpolated to 4×4×4 wavevectors, with the long-ranged forces of the Born charges. A mode's diffusivity sums its couplings to the others by the heat flux, and we gave that sum's delta function a Gaussian's standard deviation of 1.5 meV, which is four spacings of the lower half of the modes. The modes have Bose–Einstein statistics, and the structure is frozen at every temperature. Anharmonicity, the long free paths of sound waves, any electrons' heat and a film's interfaces are left out.", "known_error": "It usually reads low, and it failed its check on films. For about 55 bulk oxide glasses at room temperature, it gave a median 0.8 of the measured value, and 0.65 to 1.1 for eight in ten. About a quarter of those were measured as diffusivities, which we multiplied by our own heat capacities. For 19 oxide and nitride films the median was 0.8 too, but that range was 0.5 to 1.6, and it predicted the changes between one laboratory's films no better than assuming none. In–Zn and In–Ga–Zn oxides read 0.45 to 0.75, and no oxide of Hf or Zr could be checked. Other temperatures are nearly unchecked, and the cold values can be much lower still, as Si₃N₄'s was at 100 K.", "at_300_k_w_per_m_k": 1.43, "along_x_y_and_z_at_300_k_w_per_m_k": [1.36, 1.49, 1.44], "by_temperature_w_per_m_k": {"100 K": 0.577, "150 K": 0.9, "200 K": 1.14, "250 K": 1.31, "300 K": 1.43, "400 K": 1.59, "500 K": 1.68, "600 K": 1.73}}, "dielectric_response": {"method": "Perturbation theory in r²SCAN+rVV10 by our DFT code, on a shifted 2×2×2 mesh, with the ions' part from the harmonic modes at Γ. One soft mode can dominate that part in a cell.", "known_error": "These weren't themselves checked against measurements. In 356 oxide cells both constants were a median 2% above those of a method in VASP, whose static constant erred by about 25% against measured oxides. That one was 1.6 to 1.8 times too high for five of nine films with much La or Zr, and only 0.4 to 0.6 of the four highest measured constants, those of Nb₂O₅, SrTa₂O₆, LaLuO₃ and a bismuth borate.", "electronic_dielectric_constant": 2.73, "static_dielectric_constant": 7.68, "mean_born_charges_e": {"Al": 2.63, "Mg": 2.0, "O": -1.8}}, "run_times": ["r²SCAN+rVV10 relaxation, perturbation theory with a field and Allen–Feldman sums in our DFT code (97 atoms): 333 s on 16 vCPUs (AMD EPYC)."]}